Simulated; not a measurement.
{"film": "amorphous In–Zn oxide (In:Zn = 1:5)", "defect": "one added H", "series": "Added H atoms in amorphous In–Zn oxide (In:Zn = 1:5), from site to site", "method": "Plane-wave PAW DFT in our DFT code, at the one k-point (¼, ¼, ¼) and at the film's own fixed lattice. r²SCAN found the structures, with the middle of a smooth cutoff at 330 eV in the searches and then at 540 eV. HSE06, DD-PBE0 and HISS are single points at those structures, at 510 eV. DD-PBE0 has 1/ε∞ = 0.253 of exact exchange, by the film's calculated ε∞, and HISS is a double range-separated hybrid. An even number of electrons was relaxed without spin, and then tested for a lower magnetic state in r²SCAN, but in the hybrids only at saddles with a narrow gap. \"HSE06, relaxed\" is no single point, but has each structure converged again in HSE06. At each charge DFT relaxed starting structures about the site, and for a full shell that stayed there a learned potential proposed more. The lowest form at the site was taken, which needn't be the lowest in the cell. Where hops were searched, it then settled, step by step, into any lower minimum that it reaches with its electrons kept, either over less than 0.2 eV or, if that minimum is no hop away, by a way no higher than its lowest hop. Values are for the settled form unless they say otherwise. H was searched throughout one sphere, of radius 3.5 Å about an O, so its forms lie at different places. At +1 it's a hydroxyl. At −1 it was searched as H⁻ on metal, and separately as a hydroxyl beside two electrons that metals trap within 4.2 Å of the H, and a level takes the lower of those in each method unless it says otherwise. That second search mostly began by drawing two metals together as the O between them made way. It had no learned potential, hops or settling, so how fast its form arises is unknown, and charge 0 wasn't started from it. A hop moves an O or H by over 1.5 Å to another site, or changes what an H is bonded to. It keeps any trapped electrons at every minimum and saddle on its way, and in r²SCAN has a barrier back of at least 0.15 eV. Its barrier is r²SCAN's highest saddle over the start, with no zero-point energy or correction for images. Where it has several, those within 0.1 eV of that one were tested too, and some lower ones, as where its prefactor is large. Its rate adds the waiting time over any of them that lengthens the wait by a quarter or more in some method. An untested one may still be the slowest. A rate is along that one way, and counts no time in any minimum but the start. A hop's end may fall further. A single hop may be undone, so these aren't the activation energies of diffusion. Climbing-image nudged elastic bands (NEBs) ran towards the likeliest neighbouring minima. A saddle was sought at each hump, and any that converged was relaxed down both sides, until saddles, or NEBs with no hump, joined the two ends, or a few rounds had run. The lowest hops found are given, with each sort of end in turn. Rates are from harmonic transition-state theory with quantum modes and no thermal expansion, times Skodje and Truhlar's tunnelling factor for a parabolic barrier. A prefactor is one saddle's rate divided by exp(−barrier/kT), so it includes the zero-point energy, which the barrier leaves out. Every method's rate has r²SCAN's prefactor, in which any other mode within 15 cm⁻¹ of zero counts as 15. The modes are the whole cell's, at the lower cutoff. Structures and charges are r²SCAN's. In, Ga and Zn count as bonded to O within 2.65, 2.35 and 2.5 Å, and to H within 2.45, 2.2 and 2.25. A bond to O is broken or made if it passes that by 0.15 Å on both sides. Coordinates are in Å from the O, the vacant site, the H or the middle of two H.", "film's_making": "The film is modelled by 6 cubic, periodic and stoichiometric cells of 150 atoms, with no surface and no hydrogen of their own. A learned potential cooled each from a melt, at 30 K/ps from 1,900 to 700 K, at no pressure. Most compositions were cooled more slowly, but those like this one then tend to crystallise. 2 more of this film's cells were dropped for beginning to crystallise. r²SCAN relaxed the cells to zero pressure, though a cube keeps a shear stress of about 1 GPa, and aged them: it put a vacancy (neutral, and +2) or a proton at each O, or a hydride beside each metal atom, relaxed, undid that and relaxed again, and kept any form that was over 0.04 eV lower with no O–O or metal–metal bond. A wider search can still find lower ones. A sputtered or ALD film isn't made so, and its structure may differ.", "known_errors": "At 34 sites r²SCAN's search was repeated with twice the effort and another seed. Of their 50 lowest barriers, 37 stayed within 0.05 eV. The rest moved by a median of 24%, and three several-fold, mostly as the defect began in another form. At the full cutoff and with opposite finite differences, 12 hops' r²SCAN prefactors moved by 0.08 of a decade (root mean square; 20%), but the harmonic approximation itself wasn't tested. Converged again in cells eight times as large, in r²SCAN at the lower cutoff, 61 barriers moved by 0.10 eV (root mean square; 12% of their mean), and most where the defect rearranges the film widely. Nine more had saddles whose filled level lay over r²SCAN's conduction edge or within 0.3 eV of it, and at least four of those ionised. Even with their electrons kept at the defect, the nine fell by 25% on average (17% in HSE06 at those structures), and two by over 75%. At the same structures, 31 r²SCAN barriers differed in VASP by 0.05 eV (root mean square; 6%). Against the RPA at the same structures, 36 barriers of defects with H were on average 12% lower in r²SCAN, and 7 to 8% in HSE06 and DD-PBE0, while HISS's scattered by 12%. For 24 of bare vacancies, the root mean square difference was 5% in HSE06 and DD-PBE0, 10% in r²SCAN and 14% in HISS. ", "lab_check": "We found no measurement of single hops in a film, or of H⁻'s, so only H⁺'s long-range diffusion was tested. For H⁺ in crystalline In₂O₃, HSE06's diffusivity at 450 °C was 6 times the measured one, within our bar of 30 times, but its activation energy was 44% (0.21 eV) too high, which misses our bar of 25%. In amorphous InGaZnO₄, HSE06's diffusivity (a geometric mean of eight cells) was off from four measured ones by a factor of 12 (from the logarithms' root mean square), within the bar of 30, being about 12 times too low at 100 °C and 19 times too high at 400. Its activation energy was 54% (0.44 eV) over the slope through those four, which misses the bar of 25%, and the other methods' were 46 to 68% over. The search was widened after the first comparison, in which HSE06 had a factor of 14 and 61%. The four are from one study, by way of a later paper's figure, of films rich in H whose ratio we took to be 1:1:1, and don't lie on one line: deuterium's slope up to 200 °C is 0.89 eV, and H's from 300 °C is 1.29. In crystalline ZnO, where we set no bar as measured slopes disagree, HSE06's diffusivity at 300 °C was about 85 times two measured ones, which traps may lower. Models of films' anneals and transistors' drift that were built on like calculations have missed their tests against measurements.", "cell": {"atoms": "In12 Zn60 O78", "side_Å": 12.24, "film's_density_g/cm³": 5.92}, "site": "cell 2, site 79, an O that was chosen at random, apart from its cell's others", "charges": [{"charge": "+1", "start": {"hydrogen_is": "a hydroxyl", "hydrogen": [{"nearest_O_Å": 1.022, "next_O_Å": 1.54, "between_those_O_Å": 2.55, "nearest_O's_metals": "Zn at 2.00 Å (5 O), Zn at 2.00 Å (4 O), Zn at 2.02 Å (4 O)", "Bader_charge_e": 0.62}]}, "search": "34 relaxations at neighbouring places, 40 NEBs and 41 saddles", "hops": [{"hop": "the proton moves to another O", "saddles_on_the_way": 1, "at_the_highest": "a rearrangement on the way", "H_moves_Å": [0.41], "film's_change": {"furthest_move": "O by 1.84 Å", "move_over_0.5_Å": "4 O and 2 Zn", "bonds_broken": "1 In–O and 4 Zn–O", "bonds_made": "2 In–O and 1 Zn–O"}, "saddle": {"its_unstable_mode_moves_most": "O", "hydrogen": [{"nearest_O_Å": 1.016, "next_O_Å": 1.63, "between_those_O_Å": 2.6, "nearest_O's_metals": "Zn at 1.96 Å (3 O), Zn at 2.02 Å (4 O), Zn at 2.05 Å (5 O)", "Bader_charge_e": 0.62}], "moving_O's_metals": "Zn at 1.85 Å (4 O), Zn at 1.87 Å (4 O), Zn at 1.89 Å (4 O)", "atoms_within_3.5_Å_of_the_moving_O_xyz": "O 0.00 0.00 0.00; Zn -0.61 1.51 0.89; Zn -0.68 -1.31 -1.16; Zn 1.41 -1.02 0.73; O -0.88 0.04 -2.50; O 1.05 -2.40 -0.72; Zn 0.78 1.08 -2.38; O 1.27 2.07 1.59; O 2.96 -0.06 0.07; O -1.48 0.81 2.47; H 2.59 -0.20 -1.52; O -1.46 2.64 -0.48; O 1.00 -0.99 2.71; Zn -1.02 -1.04 2.85; Zn -2.08 1.46 -2.00; Zn 2.67 1.85 0.26; O 1.76 2.57 -1.44", "imaginary_wavenumber_cm⁻¹": 130}, "end": {"hydrogen_is": "a hydroxyl", "hydrogen": [{"nearest_O_Å": 1.035, "next_O_Å": 1.53, "between_those_O_Å": 2.54, "nearest_O's_metals": "Zn at 1.95 Å (3 O), Zn at 2.00 Å (4 O), Zn at 2.02 Å (5 O)", "Bader_charge_e": 0.62}]}, "end_over_the_start_eV": {"r²SCAN": 0.2, "HSE06": 0.31, "DD-PBE0": 0.31, "HISS": 0.43}, "barrier_eV": {"r²SCAN": 0.83, "HSE06": 0.89, "DD-PBE0": 0.89, "HISS": 0.89, "HSE06, relaxed": 0.89}, "barrier's_range_across_methods": {"eV": 0.07, "percent_of_their_mean": 7}, "zero-point_change_eV": -0.02, "rates": {"100 °C": {"prefactor_THz": 11.0, "log10_of_the_rate_per_second": {"r²SCAN": 1.8, "HSE06": 1.1, "DD-PBE0": 1.1, "HISS": 1.0, "HSE06, relaxed": 1.1}, "range_in_decades": 0.9, "H's_rate_over_D's": 1.0}, "250 °C": {"prefactor_THz": 11.0, "log10_of_the_rate_per_second": {"r²SCAN": 5.0, "HSE06": 4.5, "DD-PBE0": 4.5, "HISS": 4.4, "HSE06, relaxed": 4.5}, "range_in_decades": 0.6, "H's_rate_over_D's": 1.0}, "400 °C": {"prefactor_THz": 11.0, "log10_of_the_rate_per_second": {"r²SCAN": 6.8, "HSE06": 6.4, "DD-PBE0": 6.4, "HISS": 6.3, "HSE06, relaxed": 6.4}, "range_in_decades": 0.5, "H's_rate_over_D's": 1.0}}, "notes": ["At the end, relaxing in HSE06 led to another structure, with a move of 0.6 Å, so that has no value."]}, {"hop": "the proton moves to another O", "saddles_on_the_way": 1, "H_moves_Å": [2.25], "film's_change": {"furthest_move": "Zn by 0.81 Å", "move_over_0.5_Å": "1 Zn and 2 O", "bonds_broken": "4 Zn–O", "bonds_made": "1 In–O and 1 Zn–O"}, "saddle": {"its_unstable_mode_moves_most": "H", "hydrogen": [{"nearest_O_Å": 1.224, "next_O_Å": 1.27, "between_those_O_Å": 2.49, "nearest_O's_metals": "Zn at 1.98 Å (4 O), Zn at 2.12 Å (4 O), Zn at 2.16 Å (4 O), Zn at 2.30 Å (4 O)", "Bader_charge_e": 0.6}], "atoms_within_3.5_Å_of_the_moving_H_xyz": "H 0.00 0.00 0.00; O -0.49 -0.91 0.66; O 0.60 0.84 -0.74; Zn 1.20 -1.82 0.15; Zn -0.84 2.17 -0.88; Zn 0.67 -0.26 -2.43; Zn -0.32 0.08 2.53; Zn -2.52 -0.19 0.65; O -2.50 1.15 -0.64; O 1.29 1.01 2.40; O 1.11 -2.10 -1.77; Zn 2.09 2.12 -0.52; O -2.20 0.34 2.44; O -1.33 -0.56 -3.03; Zn -1.89 -2.74 0.61; Zn 2.85 0.06 1.85; O 3.07 -1.38 0.63", "imaginary_wavenumber_cm⁻¹": 1096}, "end": {"hydrogen_is": "a hydroxyl", "hydrogen": [{"nearest_O_Å": 0.974, "next_O_Å": 2.35, "between_those_O_Å": 3.2, "nearest_O's_metals": "Zn at 1.99 Å (4 O), Zn at 2.04 Å (4 O), Zn at 2.17 Å (4 O)", "Bader_charge_e": 0.59}]}, "end_over_the_start_eV": {"r²SCAN": 0.72, "HSE06": 0.77, "DD-PBE0": 0.77, "HISS": 0.78, "HSE06, relaxed": 0.77}, "barrier_eV": {"r²SCAN": 1.02, "HSE06": 1.14, "DD-PBE0": 1.15, "HISS": 1.28, "HSE06, relaxed": 1.14}, "barrier's_range_across_methods": {"eV": 0.26, "percent_of_their_mean": 23}, "zero-point_change_eV": -0.16, "rates": {"100 °C": {"prefactor_THz": 9000.0, "log10_of_the_rate_per_second": {"r²SCAN": 2.1, "HSE06": 0.5, "DD-PBE0": 0.4, "HISS": -1.4, "HSE06, relaxed": 0.5}, "range_in_decades": 3.5, "H's_rate_over_D's": 4.6}, "250 °C": {"prefactor_THz": 2200.0, "log10_of_the_rate_per_second": {"r²SCAN": 5.5, "HSE06": 4.4, "DD-PBE0": 4.3, "HISS": 3.0, "HSE06, relaxed": 4.3}, "range_in_decades": 2.5, "H's_rate_over_D's": 2.8}, "400 °C": {"prefactor_THz": 1200.0, "log10_of_the_rate_per_second": {"r²SCAN": 7.4, "HSE06": 6.5, "DD-PBE0": 6.5, "HISS": 5.4, "HSE06, relaxed": 6.5}, "range_in_decades": 2.0, "H's_rate_over_D's": 2.2}}, "notes": ["Its prefactor is unusually large, as the modes are much softer at the saddle. The harmonic rate may be too high."]}, {"hop": "the proton moves to another O", "saddles_on_the_way": 3, "H_moves_Å": [3.21], "film's_change": {"furthest_move": "O by 0.84 Å", "move_over_0.5_Å": "2 O and 2 Zn", "bonds_broken": "3 Zn–O", "bonds_made": "2 Zn–O"}, "saddle": {"its_unstable_mode_moves_most": "H", "hydrogen": [{"nearest_O_Å": 1.154, "next_O_Å": 1.3, "between_those_O_Å": 2.44, "nearest_O's_metals": "Zn at 1.96 Å (4 O), Zn at 2.02 Å (4 O), Zn at 2.09 Å (4 O)", "Bader_charge_e": 0.59}], "atoms_within_3.5_Å_of_the_moving_H_xyz": "H 0.00 0.00 0.00; O -0.22 0.80 -0.81; O 0.37 -0.98 0.76; Zn -2.02 0.03 -0.68; Zn 1.61 0.16 -1.40; Zn 1.41 0.69 1.48; O -2.21 0.09 1.50; Zn -1.42 -1.65 1.57; Zn 0.43 -2.72 -0.23; O 2.71 0.79 0.08; Zn -1.50 1.95 1.59; O 0.35 2.20 2.11; Zn -0.43 2.84 -1.16; O -2.07 -1.14 -2.28; O 1.56 -1.24 -2.67; Zn -0.37 -1.03 -3.20", "imaginary_wavenumber_cm⁻¹": 668}, "end": {"hydrogen_is": "a hydroxyl", "hydrogen": [{"nearest_O_Å": 0.992, "next_O_Å": 1.67, "between_those_O_Å": 2.64, "nearest_O's_metals": "Zn at 2.00 Å (5 O), Zn at 2.15 Å (4 O), Zn at 2.30 Å (4 O), In at 2.52 Å (6 O)", "Bader_charge_e": 0.59}]}, "end_over_the_start_eV": {"r²SCAN": 0.8, "HSE06": 0.88, "DD-PBE0": 0.88, "HISS": 0.95, "HSE06, relaxed": 0.88}, "barrier_eV": {"r²SCAN": 1.06, "HSE06": 1.15, "DD-PBE0": 1.16, "HISS": 1.31, "HSE06, relaxed": 1.15}, "barrier's_range_across_methods": {"eV": 0.26, "percent_of_their_mean": 22}, "zero-point_change_eV": -0.17, "other_saddles_that_slow_it": [{"over_r²SCAN's_highest_eV": {"r²SCAN": -0.03, "HSE06": -0.02, "DD-PBE0": -0.03, "HISS": -0.06}, "imaginary_wavenumber_cm⁻¹": 94, "zero-point_change_eV": -0.04, "prefactor_THz": {"100 °C": 33.0, "250 °C": 34.0, "400 °C": 37.0}}, {"over_r²SCAN's_highest_eV": {"r²SCAN": -0.2, "HSE06": -0.2, "DD-PBE0": -0.21, "HISS": -0.24}, "imaginary_wavenumber_cm⁻¹": 78, "zero-point_change_eV": -0.05, "prefactor_THz": {"100 °C": 88.0, "250 °C": 92.0, "400 °C": 99.0}}], "rates": {"100 °C": {"prefactor_THz": 11000.0, "log10_of_the_rate_per_second": {"r²SCAN": -0.3, "HSE06": -1.8, "DD-PBE0": -1.9, "HISS": -3.3, "HSE06, relaxed": -1.8}, "range_in_decades": 3.0, "H's_rate_over_D's": 0.9}, "250 °C": {"prefactor_THz": 3700.0, "log10_of_the_rate_per_second": {"r²SCAN": 3.6, "HSE06": 2.6, "DD-PBE0": 2.6, "HISS": 1.5, "HSE06, relaxed": 2.6}, "range_in_decades": 2.1, "H's_rate_over_D's": 0.9}, "400 °C": {"prefactor_THz": 2200.0, "log10_of_the_rate_per_second": {"r²SCAN": 5.9, "HSE06": 5.0, "DD-PBE0": 5.0, "HISS": 4.2, "HSE06, relaxed": 5.1}, "range_in_decades": 1.7, "H's_rate_over_D's": 0.9}}, "notes": ["Its prefactor is unusually large, as the modes are much softer at the saddle. The harmonic rate may be too high.", "Its rates, and H's over D's (in r²SCAN), count the other saddles given too, while the barrier and the prefactor beside them are those of r²SCAN's highest alone. A height over it is from single points at both saddles, as the search left them, with spin tested only at a narrow gap. Relaxed HSE06 takes HSE06's."]}], "notes": ["It also shifts to and from a neighbouring place, over less than 0.2 eV and with too low a barrier back to count as a hop."]}, {"charge": "−1", "start": {"hydrogen_is": "H on metal", "hydrogen": [{"nearest_O_Å": 2.334, "its_metals": "Zn at 1.61 Å (3 O), Zn at 1.70 Å (3 O)", "Bader_charge_e": -0.41}]}, "search": "22 relaxations at neighbouring places, 14 NEBs and 21 saddles", "ionising": "It can give electrons to the conduction band, as it becomes a hydroxyl. In r²SCAN the lowest such way found has its top 0.68 eV over the start. That is only an upper bound, and has no rate, since the band lies well over its true edge at this k-point.", "hops": [{"hop": "H moves among the metals", "saddles_on_the_way": 1, "H_moves_Å": [2.33], "film's_change": {"furthest_move": "O by 0.96 Å", "move_over_0.5_Å": "1 O", "bonds_broken": "1 Zn–O", "bonds_made": "1 Zn–O"}, "saddle": {"its_unstable_mode_moves_most": "H", "hydrogen": [{"nearest_O_Å": 2.381, "its_metals": "Zn at 1.88 Å (4 O), Zn at 1.89 Å (4 O)", "Bader_charge_e": -0.46}], "atoms_within_3.5_Å_of_the_moving_H_xyz": "H 0.00 0.00 0.00; Zn -0.50 -1.65 0.74; Zn 1.26 0.77 1.19; Zn -1.22 1.96 0.16; O -1.58 -1.38 -1.13; O -0.64 1.26 1.97; O 1.21 -1.09 1.86; In -0.93 0.18 -2.48; O 2.19 1.66 -0.37; O 1.08 -0.76 -2.46; O -0.53 2.12 -1.78; Zn 2.60 0.18 -1.59; Zn -2.36 0.19 2.07; Zn 0.60 -2.55 -1.81; O -2.97 1.13 0.42; O -2.11 -1.73 1.93; Zn -3.32 -0.31 -0.87", "imaginary_wavenumber_cm⁻¹": 106}, "end": {"hydrogen_is": "H on metal", "hydrogen": [{"nearest_O_Å": 2.503, "its_metals": "Zn at 1.64 Å (3 O), In at 2.01 Å (5 O)", "Bader_charge_e": -0.45}]}, "end_over_the_start_eV": {"r²SCAN": 0.04, "HSE06": 0.08, "DD-PBE0": 0.08, "HISS": 0.15, "HSE06, relaxed": 0.08}, "barrier_eV": {"r²SCAN": 0.33, "HSE06": 0.35, "DD-PBE0": 0.36, "HISS": 0.47, "HSE06, relaxed": 0.35}, "barrier's_range_across_methods": {"eV": 0.14, "percent_of_their_mean": 37}, "zero-point_change_eV": -0.1, "rates": {"100 °C": {"prefactor_THz": 160.0, "log10_of_the_rate_per_second": {"r²SCAN": 9.7, "HSE06": 9.4, "DD-PBE0": 9.4, "HISS": 7.8, "HSE06, relaxed": 9.5}, "range_in_decades": 1.9, "H's_rate_over_D's": 1.6}, "250 °C": {"prefactor_THz": 92.0, "log10_of_the_rate_per_second": {"r²SCAN": 10.8, "HSE06": 10.6, "DD-PBE0": 10.5, "HISS": 9.4, "HSE06, relaxed": 10.6}, "range_in_decades": 1.3, "H's_rate_over_D's": 1.4}, "400 °C": {"prefactor_THz": 71.0, "log10_of_the_rate_per_second": {"r²SCAN": 11.4, "HSE06": 11.2, "DD-PBE0": 11.2, "HISS": 10.3, "HSE06, relaxed": 11.2}, "range_in_decades": 1.0, "H's_rate_over_D's": 1.2}}}, {"hop": "H moves among the metals", "saddles_on_the_way": 1, "H_moves_Å": [4.09], "film's_change": {"furthest_move": "O by 1.10 Å", "move_over_0.5_Å": "1 O", "bonds_broken": "1 Zn–O", "bonds_made": "1 Zn–O"}, "saddle": {"its_unstable_mode_moves_most": "H", "hydrogen": [{"nearest_O_Å": 2.204, "its_metals": "Zn at 1.63 Å (4 O), Zn at 1.76 Å (3 O)", "Bader_charge_e": -0.38}], "atoms_within_3.5_Å_of_the_moving_H_xyz": "H 0.00 0.00 0.00; Zn 0.39 -1.57 0.15; Zn -1.38 0.21 1.07; O 0.66 1.88 0.94; O -0.50 -1.11 -2.07; O -2.02 1.41 -0.41; Zn -0.36 2.39 -0.63; O -1.32 -1.77 1.22; O 2.21 -0.79 0.97; Zn 2.38 1.12 0.52; Zn -2.26 -0.08 -1.69; In 0.02 0.49 -3.40; O 0.43 2.34 -2.53", "imaginary_wavenumber_cm⁻¹": 95}, "end": {"hydrogen_is": "H on metal", "hydrogen": [{"nearest_O_Å": 2.394, "its_metals": "Zn at 1.59 Å (3 O), In at 1.95 Å (5 O)", "Bader_charge_e": -0.43}]}, "end_over_the_start_eV": {"r²SCAN": 0.01, "HSE06": 0.04, "DD-PBE0": 0.04, "HISS": 0.04}, "barrier_eV": {"r²SCAN": 0.8, "HSE06": 0.85, "DD-PBE0": 0.86, "HISS": 0.93, "HSE06, relaxed": 0.85}, "barrier's_range_across_methods": {"eV": 0.13, "percent_of_their_mean": 15}, "zero-point_change_eV": -0.03, "rates": {"100 °C": {"prefactor_THz": 32.0, "log10_of_the_rate_per_second": {"HSE06": 2.0, "DD-PBE0": 1.9, "HISS": 0.9, "HSE06, relaxed": 2.1}, "range_in_decades": 1.1, "H's_rate_over_D's": 1.1}, "250 °C": {"prefactor_THz": 29.0, "log10_of_the_rate_per_second": {"HSE06": 5.2, "DD-PBE0": 5.2, "HISS": 4.5, "HSE06, relaxed": 5.3}, "range_in_decades": 0.8, "H's_rate_over_D's": 1.1}, "400 °C": {"prefactor_THz": 28.0, "log10_of_the_rate_per_second": {"HSE06": 7.1, "DD-PBE0": 7.0, "HISS": 6.5, "HSE06, relaxed": 7.1}, "range_in_decades": 0.6, "H's_rate_over_D's": 1.1}}, "notes": ["At the saddle, in r²SCAN, the highest filled level lies over the conduction edge or within 0.3 eV of it, so in a larger cell the band may take its electrons.", "At the end, relaxing in HSE06 led to another structure, with a move of 1.1 Å, so that has no value."]}]}], "note_on_the_runs": "A run of rough relaxations has up to four, with the time of all and the steps of the longest.", "run_times": ["rough r²SCAN relaxations of a search, in our DFT code, 16 runs (151 atoms): 134 to 530 s each on 4 vCPUs (AMD EPYC, Intel Xeon).", "rough r²SCAN bands, with their saddles and descents, in our DFT code, 39 runs (151 atoms): 82 to 2,759 s each on 8 vCPUs (AMD EPYC, Intel Xeon).", "rough r²SCAN bands, with their saddles and descents, in our DFT code, 15 runs (151 atoms): 160 to 1,626 s each on 4 vCPUs (AMD EPYC, Intel Xeon).", "r²SCAN saddle search and single point, in our DFT code, 6 runs (151 atoms): 556 to 609 s each on 8 vCPUs (Intel Xeon).", "single points in HSE06, DD-PBE0, HISS, with the search for lower states, in our DFT code, 10 runs (151 atoms): 37 to 58 s each on one H100.", "HSE06 saddle search and single point, in our DFT code, 5 runs (151 atoms): 24 to 29 s each on one H100.", "r²SCAN relaxation and single point, in our DFT code, 5 runs (151 atoms): 359 to 513 s each on 8 vCPUs (Intel Xeon).", "HSE06 relaxation and single point, in our DFT code, 5 runs (151 atoms): 20 to 27 s each on one H100.", "the whole cell's rough r²SCAN force constants, by finite differences, in our DFT code, 9 runs (151 atoms): 146 to 188 s each on one H100.", "single points in r²SCAN, HSE06, DD-PBE0, HISS, with the search for lower states, in our DFT code, 3 runs (151 atoms): 36 to 57 s each on one H100."]}